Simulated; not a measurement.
{"series": "SiHBr2* → SiHBr* + Br*, on the clean faces of conductors", "what_changes": "the face", "about": "These values are gathered from the members' own records, and the series may have further members that aren't given here. A pair of members is compared in the methods that have both. The methods disagree on it if two put it in opposite orders, each by more than any stated margin, and it's otherwise too close to tell if one is within that margin. Signs are counted likewise. A percentage is null where the mean size is within the margin. Agreement between methods doesn't show that they're right.", "quantities": [{"quantity": "the reaction's energy, in eV", "methods_and_checks": ["Plane-wave PAW DFT. rev-vdW-DF2 made the structures and vibrations, from starts that learned potentials proposed, and r²SCAN+rVV10, optB88-vdW and RPBE are single points on those structures. optB88-vdW is close kin to rev-vdW-DF2, so their agreement shows little, and RPBE has no dispersion, so it binds large fragments too weakly. A star marks what is adsorbed. Each fragment is alone in its cell on a clean face, where a film that grows is crowded and rough. Energies are electronic, with no zero-point energy unless they say so. Against 9 binding energies of H, O and small molecules on Ru, Rh and Ir, derived from measurements, the mean absolute error was 0.33 eV (29% of the mean size) in rev-vdW-DF2, 0.49 (43%) in r²SCAN+rVV10, 0.33 (29%) in optB88-vdW and 0.29 (25%) in RPBE. In rev-vdW-DF2, all of them were too strong. RPBE's error is mostly that of NH₃ and two alkanes, which it binds too weakly or not at all. In rev-vdW-DF2, 7 differences between them of over 0.2 eV (0.61 on average) were 25% off, and 100% had the right sign. So rev-vdW-DF2 missed our pass mark (0.2 eV and 25%, with differences under 50% off and 85% right in sign). Trends between faces are barely tested. No measured case had a halogen, a precursor or a large ligand, or was on Mo or a compound."], "members": [{"member": "C49-TiSi₂(021)", "rev-vdW-DF2": -0.58, "r²SCAN+rVV10": -0.69, "optB88-vdW": -0.53, "RPBE": -0.52}, {"member": "C54-TiSi₂(111)", "rev-vdW-DF2": -0.15, "r²SCAN+rVV10": -0.21, "optB88-vdW": -0.11, "RPBE": -0.2}, {"member": "C54-TiSi₂(131)", "rev-vdW-DF2": -0.81, "r²SCAN+rVV10": -1.03, "optB88-vdW": -0.79, "RPBE": -0.91}, {"member": "HfSi(210)", "rev-vdW-DF2": -0.29, "r²SCAN+rVV10": -0.29, "optB88-vdW": -0.27, "RPBE": -0.29}, {"member": "Mo₃Si(110)", "rev-vdW-DF2": -0.09, "r²SCAN+rVV10": -0.18, "optB88-vdW": -0.01, "RPBE": -0.27}, {"member": "Mo₅Si₃(110)", "rev-vdW-DF2": -0.38, "r²SCAN+rVV10": -0.37, "optB88-vdW": -0.4, "RPBE": -0.26}, {"member": "NbSi₂(10-12)", "rev-vdW-DF2": -0.78, "r²SCAN+rVV10": -0.91, "optB88-vdW": -0.71, "RPBE": -0.67}, {"member": "ScSi(010)", "rev-vdW-DF2": -0.64, "r²SCAN+rVV10": -0.81, "optB88-vdW": -0.65, "RPBE": -0.89}, {"member": "TaSi₂(10-12)", "note": "SiHBr* moves an atom of the slab by 1.15 Å, so it doesn't simply lie on the face as that was cut.", "rev-vdW-DF2": -0.78, "r²SCAN+rVV10": -0.81, "optB88-vdW": -0.72, "RPBE": -0.6}, {"member": "TiSi(210)", "rev-vdW-DF2": -0.11, "r²SCAN+rVV10": -0.05, "optB88-vdW": -0.09, "RPBE": -0.07}, {"member": "W(110)", "rev-vdW-DF2": -1.1, "r²SCAN+rVV10": -1.3, "optB88-vdW": -1.02, "RPBE": -1.07}, {"member": "ZrSi₂(021)", "rev-vdW-DF2": -0.74, "r²SCAN+rVV10": -0.84, "optB88-vdW": -0.68, "RPBE": -0.67}, {"member": "hexagonal MoSi₂(10-11)", "note": "SiHBr2* moves an atom of the slab by 0.83 Å, so it doesn't simply lie on the face as that was cut. SiHBr2* is 0.14 eV higher in rev-vdW-DF2 in the lowest pose found with no bond past the usual limit. Br* moves an atom of the slab by 0.8 Å, so it doesn't simply lie on the face as that was cut.", "rev-vdW-DF2": -0.54, "r²SCAN+rVV10": -0.57, "optB88-vdW": -0.59, "RPBE": -0.6}, {"member": "tetragonal MoSi₂(110)", "rev-vdW-DF2": -0.05, "r²SCAN+rVV10": -0.25, "RPBE": -0.35}, {"member": "tetragonal MoSi₂(112)", "rev-vdW-DF2": -0.43, "r²SCAN+rVV10": -0.51, "optB88-vdW": -0.36, "RPBE": -0.34}, {"member": "tetragonal WSi₂(112)", "note": "SiHBr* moves distant atoms of the slab by up to 0.46 Å, so its energy may include a change of the face itself.", "rev-vdW-DF2": -0.49, "r²SCAN+rVV10": -0.58, "optB88-vdW": -0.41, "RPBE": -0.38}]}, {"quantity": "the barrier, as the rise from the reactants to the highest of them, the top and the products, in eV", "methods_and_checks": ["Plane-wave PAW DFT. rev-vdW-DF2 made the structures and vibrations, from starts that learned potentials proposed, and r²SCAN+rVV10, optB88-vdW and RPBE are single points on those structures. optB88-vdW is close kin to rev-vdW-DF2, so their agreement shows little, and RPBE has no dispersion, so it binds large fragments too weakly. A star marks what is adsorbed. Each fragment is alone in its cell on a clean face, where a film that grows is crowded and rough. Energies are electronic, with no zero-point energy unless they say so. Against 15 barriers of small molecules on Ru, Rh, Ir and NiAl, derived from measurements (three are those of functionals that match molecular beams, one of them RPBE), the mean absolute error was 0.41 eV (46% of the mean size) in rev-vdW-DF2, 0.50 (55%) in r²SCAN+rVV10, 0.35 (39%) in optB88-vdW and 0.16 (18%) in RPBE. On average rev-vdW-DF2 put the 7 from the gas 0.56 eV (77%) too low, the 5 splittings on the surface 0.29 eV (31%) too low and the 3 recombinations 0.28 eV (22%) too high. In rev-vdW-DF2, 29 differences between them of over 0.2 eV (0.87 on average) were 58% off, and 86% had the right sign. So rev-vdW-DF2 missed our pass mark (0.2 eV and 25%, with differences under 50% off and 85% right in sign). RPBE met it. Trends between faces are barely tested. No measured case had a halogen, a precursor or a large ligand, or was on Mo or a silicide."], "members": [{"member": "C49-TiSi₂(021)", "note": "On the lowest proposed path DFT found no saddle, and its start relaxed straight to the products. The top moves an atom of the slab by 1.08 Å, so it doesn't simply lie on the face as that was cut.", "r²SCAN+rVV10": 0.18, "optB88-vdW": 0.13, "RPBE": 0.58}, {"member": "C54-TiSi₂(111)", "note": "The Si–Br distance is already 3.18 Å in the minimum before this saddle, which is past what counts as a bond. On a rigid slab the saddle has no imaginary mode, so its lowest one is left out of the rates.", "rev-vdW-DF2": 0.1, "r²SCAN+rVV10": 0.08, "optB88-vdW": 0.1, "RPBE": 0.03}, {"member": "C54-TiSi₂(131)", "r²SCAN+rVV10": 0.07, "optB88-vdW": 0.03, "RPBE": 0.07}, {"member": "HfSi(210)", "rev-vdW-DF2": 0.07, "r²SCAN+rVV10": 0.1, "optB88-vdW": 0.07, "RPBE": 0.09}, {"member": "Mo(111)", "note": "Further bonds part past its top.", "rev-vdW-DF2": 0.13, "r²SCAN+rVV10": 0.17, "optB88-vdW": 0.13, "RPBE": 0.15}, {"member": "Mo₃Si(110)", "rev-vdW-DF2": 0.16, "r²SCAN+rVV10": 0.09, "optB88-vdW": 0.23, "RPBE": 0.0}, {"member": "Mo₅Si₃(110)", "rev-vdW-DF2": 0.78, "r²SCAN+rVV10": 0.86, "optB88-vdW": 0.81, "RPBE": 0.86}, {"member": "NbSi₂(10-12)", "note": "On the lowest proposed path DFT found no saddle, and its start relaxed straight to the products.", "rev-vdW-DF2": 0.0, "r²SCAN+rVV10": 0.0, "optB88-vdW": 0.01, "RPBE": 0.1}, {"member": "ScSi(010)", "note": "On the lowest proposed path DFT couldn't converge this step's saddle, so the barrier is only an estimate, which may be too high or too low. Further bonds part past its top. ", "rev-vdW-DF2": 0.0, "r²SCAN+rVV10": 0.0, "optB88-vdW": 0.0, "RPBE": 0.05}, {"member": "TaSi₂(10-12)", "note": "In DFT a rough band between a minimum of the reactants and one of the products showed no saddle above both, so the top is the highest minimum on it. SiHBr* moves an atom of the slab by 1.15 Å, so it doesn't simply lie on the face as that was cut.", "rev-vdW-DF2": 0.03, "r²SCAN+rVV10": 0.1, "optB88-vdW": 0.15, "RPBE": 0.17}, {"member": "TiSi(210)", "rev-vdW-DF2": 0.09, "r²SCAN+rVV10": 0.13, "optB88-vdW": 0.08, "RPBE": 0.11}, {"member": "W(110)", "rev-vdW-DF2": 0.0, "r²SCAN+rVV10": 0.0, "optB88-vdW": 0.0, "RPBE": 0.01}, {"member": "ZrSi₂(021)", "rev-vdW-DF2": 0.46, "r²SCAN+rVV10": 0.52, "optB88-vdW": 0.57, "RPBE": 0.61}, {"member": "hexagonal MoSi₂(10-11)", "note": "SiHBr2* moves an atom of the slab by 0.83 Å, so it doesn't simply lie on the face as that was cut. SiHBr2* is 0.14 eV higher in rev-vdW-DF2 in the lowest pose found with no bond past the usual limit. Br* moves an atom of the slab by 0.8 Å, so it doesn't simply lie on the face as that was cut. The top moves an atom of the slab by 0.95 Å, so it doesn't simply lie on the face as that was cut. ", "rev-vdW-DF2": 0.2, "r²SCAN+rVV10": 0.26, "optB88-vdW": 0.24, "RPBE": 0.29}, {"member": "tetragonal MoSi₂(110)", "note": "The saddle's mode hardly changes the reacting Br–Si distance, so it's mainly another motion, such as a turn, a slide or an approach to the slab. On a rigid slab the saddle has no imaginary mode, so its lowest one is left out of the rates.", "rev-vdW-DF2": 0.27, "r²SCAN+rVV10": 0.28, "optB88-vdW": 0.24, "RPBE": 0.26}, {"member": "tetragonal MoSi₂(112)", "note": "The saddle's mode hardly changes the reacting Si–Br distance, so it's mainly another motion, such as a turn, a slide or an approach to the slab.", "rev-vdW-DF2": 0.12, "r²SCAN+rVV10": 0.2, "optB88-vdW": 0.25, "RPBE": 0.34}, {"member": "tetragonal WSi₂(112)", "note": "On the lowest proposed path DFT found no saddle, and its start relaxed straight to the products. SiHBr* moves distant atoms of the slab by up to 0.46 Å, so its energy may include a change of the face itself.", "rev-vdW-DF2": 0.09, "r²SCAN+rVV10": 0.11, "optB88-vdW": 0.22, "RPBE": 0.34}]}]}